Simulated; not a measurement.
{"formula": "Y3Ni6Zn5", "space_group": "Immm", "property": "orbital make-up of the electronic states", "method": {"name": "r²SCAN, with Löwdin's projections of the states", "program": "our DFT code", "known_error": "In our tests on 61 crystals, our DFT code and VASP agreed within 0.05 eV on a centre and 1 point on a share nine times in ten, but another choice of orbitals often changes a share by 10 to 60% of itself, and typically moves a centre by 0.1 eV, or by 0.3 for an early metal's d and 0.7 for a metal's p."}, "notes": ["Our DFT code projects the states on free atoms' orbitals, made orthogonal by Löwdin's method, and our own script averages over energy, so counts and shares are approximate.", "A shell's centre is the mean energy of the middle 80% of its filled states, over all its element's atoms, and its marks are the means around their 10% and 90% points. Its count includes its share of the bonds, so a formally empty shell has one too.", "In our tests against measurement (in arXiv:1505.05245 and arXiv:2007.11150), r²SCAN put the d states of Zn and Cd 1.6 to 3.2 eV too high.", "Energies are from the Fermi level, and states are counted down to −12 eV, or −17 for Y 4d and Zn 3d. A shell may have gaps between its marks, so its centre is a mean and needn't be a level. Weight in a distant band can pull a mark far out, and the centre too.", "Densities of states are of both spins, and are converged to about 5%, except beside narrow peaks and in dips. Those at the Fermi level are averaged over about 0.1 eV, so beside a steep edge they take in its tail.", "The rest of the states lies in shells that aren't named, such as most elements' outer s, or in no orbital, as between the atoms. Most metals' empty p shells aren't projected on, so their neighbours' counts and shares take in part of that weight.", "The d shell of Y is wide enough to take in part of the neighbours' states, so its weight in the filled states and at the Fermi level can be too high."], "values": {"filled_shells": {"Y 4d": {"electrons_per_atom": 2.5, "centre_eV": -2.55, "lower_mark_eV": -5.8, "upper_mark_eV": -0.4}, "Ni 3d": {"electrons_per_atom": 9.0, "centre_eV": -1.82, "lower_mark_eV": -3.1, "upper_mark_eV": -0.8}, "Zn 3d": {"electrons_per_atom": 9.9, "centre_eV": -7.31, "lower_mark_eV": -7.5, "upper_mark_eV": -7.0}}, "states_at_the_fermi_level_per_eV_per_atom": 0.62, "mean_states_per_eV_per_atom_in_ranges_from_the_fermi_level": {"−1.5 to 0 eV": 1.23, "−0.3 to 0 eV": 0.61, "0 to 0.3 eV": 0.57, "0 to 1.5 eV": 0.54}, "shares_at_the_fermi_level_percent": {"Ni 3d": 39, "Y 4d": 29, "Zn 3d": 1, "the rest": 31}, "states_at_the_fermi_level_per_eV_per_atom_of_its_element": {"Y 4d": 0.84, "Ni 3d": 0.56, "Zn 3d": 0.014}}, "structure": {"cell": {"a": 4.121, "b": 8.745, "c": 12.042}, "sites": [["Y", "2a", 0, 0, 0], ["Y", "4i", 0, 0, 0.3187], ["Ni", "4h", 0, 0.2101, 0.5], ["Ni", "8l", 0, 0.2738, 0.1099], ["Zn", "2d", 0.5, 0, 0.5], ["Zn", "8l", 0, 0.3422, 0.318]], "relaxed_in": "r²SCAN", "starting_structure": "a calculated one from the Alexandria database"}, "ground_state": {"method": "r²SCAN", "program": "our DFT code", "energy_above_hull_meV_per_atom": 29, "magnetic_order": "none"}, "notes_on_the_results": {"notes": ["Within 1.5 eV of the Fermi level the density of states, per eV and atom and averaged over about 0.1 eV, is highest (2.08) at −1.40 eV. Within 1.5 eV of the Fermi level it is lowest (0.45) at +0.75 eV."]}, "run_times": {"this_property": ["Our DFT code, r²SCAN single point with density of states (14 atoms, 10×10×10 k-mesh, 18×18×18 k-mesh for the density of states): 2.4 min on 16 vCPUs (AMD EPYC)."]}}